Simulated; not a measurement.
{"formula": "Ni7Zn2Ga3", "space_group": "Fmmm", "property": "Bader charges", "method": {"name": "r²SCAN, with Bader's analysis of the density", "program": "our DFT code", "known_error": "In our tests on over 100 crystals, our DFT code's and VASP's mean charges of an element differed by 0.01 e in the median, and by about 0.3 e at most, in perchlorates, where our DFT code's match a calculation with all the electrons."}, "notes": ["Sites are numbered by element in the order of the structure's list, and are given only where an element's atoms differ by 0.05 e or more.", "A Bader charge is not an oxidation state: in a salt it's usually smaller, and in an alloy it also counts how the atoms share the space.", "Our own script averages the atoms' charges, and gives any maximum of the density on a bond between two like atoms of a non-metal or metalloid to those atoms.", "Electrons between the atoms, as in an electride, count as an atom's unless the density has a maximum there."], "structure": {"cell": {"a": 5.294, "b": 6.564, "c": 15.89}, "sites": [["Ni", "4a", 0, 0, 0], ["Ni", "8f", 0.25, 0.25, 0.25], ["Ni", "16j", 0.25, 0.25, 0.0821], ["Zn", "8i", 0, 0, 0.3325], ["Ga", "4b", 0, 0, 0.5], ["Ga", "8i", 0, 0, 0.1613]], "relaxed_in": "r²SCAN", "starting_structure": "a calculated one from the Alexandria database"}, "values": {"mean_charges_e": {"Ni": -0.22, "Zn": 0.26, "Ga": 0.34}, "charges_of_unlike_sites_e": {"Ni1": -0.11, "Ni2": -0.27, "Ni3": -0.22}, "mean_basin_volumes_Å3": {"Ni": 11.6, "Zn": 10.9, "Ga": 11.7}}, "ground_state": {"method": "r²SCAN", "program": "our DFT code", "energy_above_hull_meV_per_atom": 17, "magnetic_order": "none"}, "run_times": {"this_property": ["Our DFT code, r²SCAN single point with Bader charges (12 atoms, 768 k-points): 20 s on 16 vCPUs (AMD EPYC)."]}}